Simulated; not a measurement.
{"formula": "Cs2TlCa2F7", "space_group": "I4/mmm", "property": "refractive index and optical absorption", "method": {"name": "r²SCAN by independent particles, moved to HSE06's gap, without excitons, local fields, phonons or spin–orbit coupling", "program": "dft", "known_error": "In our tests on 54 crystals with direct gaps over 1.2 eV, it missed the refractive index measured below the gap by 3% on average, while Abbe numbers were about a quarter too high, and absorption near the edge was often only half the measured."}, "notes": ["If p, d or f levels of Tl form a band edge, spin–orbit coupling mixes them, which can shrink the spread between polarisations.", "The onsets share the error of HSE06's gap. In our tests on ten halides of Tl or Pb, HSE06 without spin–orbit coupling missed the measured gap by 0.3 eV on average, either way.", "In our tests on five halides of Tl or Pb, HSE06's gap with the coupling was 0.4 to 1.0 eV narrower than the measured one.", "Coordinates of k are in the reciprocal axes of the conventional cell.", "The remaining notes are on the crystal's structure and ground state.", "Without spin–orbit coupling, the gap in r²SCAN of a halide of Tl or Pb is typically about 10% too narrow.", "With spin–orbit coupling a gap in r²SCAN is usually too narrow, so it needn't be nearer the real one than the gap without."], "caution": "Some of these results are doubtful; see the notes after them.", "structure": {"cell": {"a": 4.47, "c": 23.73}, "sites": [["Cs", "4e", 0, 0, 0.1863], ["Tl", "2a", 0, 0, 0], ["Ca", "4e", 0, 0, 0.4064], ["F", "2b", 0, 0, 0.5], ["F", "4e", 0, 0, 0.3115], ["F", "8g", 0, 0.5, 0.0922]], "relaxed_in": "r²SCAN", "starting_structure": "a calculated one from the Alexandria database"}, "values": {"refractive_index_at_long_wavelengths": 1.58, "electronic_permittivity": 2.49, "refractive_index_at_589_nm": 1.59, "birefringence_at_long_wavelengths": 0.001, "birefringence_at_589_nm": 0.001, "abbe_number": 53, "onset_of_direct_absorption_at_1_per_μm_eV": 6.4, "onset_above_band_gap_eV": 0.0, "onset_of_direct_absorption_at_10_per_μm_eV": 6.43, "direct_absorption_at_589_nm_per_μm": 0, "efficiency_of_an_ideal_solar_cell_0.5_μm_thick_by_direct_absorption_percent": 0.0}, "ground_state": {"method": "r²SCAN", "program": "dft", "energy_above_hull_meV_per_atom": 36, "magnetic_order": "none"}, "notes_on_the_results": {"notes": ["Every transition is moved up by 0.80 eV, which makes the least direct gap 6.40 eV, as in HSE06. That is also its band gap.", "The transition across r²SCAN's least direct gap, at the zone-boundary point k = (0.5, 0, 0.5), is allowed: its Kane energy 2|p|²/m is 3.30 eV, as a mean over polarisations (4.9 across c and 0.00 along c).", "Some polarisation reaches 1 per μm at 6.40 eV, and at 7.04 eV all of them do, a spread of 0.65 eV. By axis, it is first reached at 6.40 eV across c and 7.04 eV along c.", "Up to 13 eV, the mean ε₂, smoothed by 0.1 eV, has peaks of 2.4 at 7.5 eV, 2.0 at 8.6 eV and 2.0 at 11.7 eV.", "Spin–orbit coupling, which is left out, narrows the least direct gap by 0.35 eV, and may move the onsets by as much."]}, "run_times": {"this_property": ["HSE06 single point with band energies (12 atoms, 25 k-points, bands at 4 k-points): 7 s on 16 vCPUs (AMD EPYC).", "r²SCAN single point with independent-particle optics (12 atoms, 100 k-points, 50-point k-mesh for the optics, 110 bands, k·p interpolation between the k-points): 69 s on 4 vCPUs (Intel Xeon).", "r²SCAN single point with independent-particle optics (12 atoms, 100 k-points, 1 k-point for the optics, 41 empty bands): 23 s on 4 vCPUs (Intel Xeon).", "Together these used 8.0 vCPU-minutes."]}}